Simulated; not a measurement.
{"material": "amorphous In₈₇Hf₁₃ oxide", "family": "amorphous oxide semiconductors", "design": {"base": "In", "second": "Hf", "second_percent": 13, "third": null, "third_percent": 0, "fourth": null, "fourth_percent": 0}, "nominal_atomic_percent": {"Hf": 5.07, "In": 33.92, "O": 61.01}, "method": "One cell of this glass, which learned potentials quenched from the melt and DFT then relaxed. One cell's values scatter about the glass's. Springs kept the hot anions from pairing. So fast a quench leaves more disorder than a real glass has, and the composition may really crystallise or unmix. VASP then calculated the cells in r²SCAN+rVV10 at one k-point, without spin. A cell counts as relaxed if no force is over 0.15 eV/Å. A learned potential proposes how the ions follow a strain or a field, and directions in which it slides are pinned. That can leave one cell's modulus a fifth too high. The moduli are Voigt's averages, an upper bound. Neighbours are counted within 1.32 times the cation's usual distance to its three nearest anions, and their means are over the cations. The mean bond length averages each kind of bond's median. The formation energy is from the elements' crystals and molecules, whose runs had their own cutoff and k-meshes, with no correction. The electrons' responses are plain r²SCAN's. ε∞ is from our DFT code, by perturbation theory on a 3×3×3 mesh, with the cells as VASP had relaxed them. The ions' part of κ is VASP's, with Born charges from a finite field at one k-point. The spectrum is VASP's, of independent electrons on a 3×3×3 mesh, with the empty bands raised by HSE06's shift. Tauc's line is fitted where α is 30,000 to 200,000 per cm, and no gap is given where it ends well below the cells' lowest transitions. The index is at 633 nm, from our DFT code's ε∞, with that spectrum's dispersion.", "check_against_measurements": {"summary": "Against measurements on dense films and bulk glasses of oxides and oxynitrides, this method's mean error, and its root-mean-square error in a change, were: density 1% low and 5% (45 cases); Young's modulus 18% low and 21% (29 cases); index 1% high and 3% (34 cases); dielectric constant κ 3% low and 37% (76 cases); Tauc gap 13% low and 23% (31 cases, and 1 with no value). Over amorphous materials of all sorts, they were 1% high and 2% for 50 bond lengths, and 1% high and 13% for 53 coordination numbers. No formation energy or thermal conductivity was compared. Those cases had ε∞ from VASP's finite field at one k-point, so the index and κ with our DFT code's ε∞ haven't been compared with measurements.", "properties": {"density": {"bar": "met", "least_change_taken_as_resolved": "12%"}, "Young's modulus": {"bar": "missed, with an error in a change of 21% (23% among films), against a bar of 11% and 64% for predicting no change", "least_change_taken_as_resolved": "26%"}, "refractive index": {"bar": "missed, with an error in a change of 4.1% among films, against a bar of 3.5% and 19% for predicting no change", "least_change_taken_as_resolved": "7%"}, "dielectric constant κ": {"bar": "missed, with an error in a change of 37% (45% among films), against a bar of 15% and 90% for predicting no change", "least_change_taken_as_resolved": "57%"}, "mean bond length": {"bar": "missed, with an error in a change of 2.7% among films, against a bar of 2% and 22% for predicting no change", "least_change_taken_as_resolved": "4%"}, "mean coordination number": {"bar": "missed, with an error in a change of 13% (15% among films), against a bar of 10% and 69% for predicting no change", "least_change_taken_as_resolved": "17%"}}}, "atoms_in_the_cell": {"Hf": 5, "In": 34, "O": 61}, "density_g_per_cm3": 7.18, "youngs_modulus_gpa": 109.516, "mean_coordination": 5.872, "mean_bond_length_angstrom": 2.161, "formation_energy_ev_per_atom": -2.062, "static_dielectric_constant": 16.6, "refractive_index": 2.161, "bulk_modulus_gpa": 99.603, "shear_modulus_gpa": 41.586, "electronic_dielectric_constant": 4.429, "hse06_gap_between_levels_at_gamma_ev": 2.439, "failures": [], "structure_from_the_learned_potential": {"cubic_cell_side_angstrom": 11.023, "positions_angstrom": {"Hf": [[8.242, 7.461, 2.892], [2.396, 8.707, 4.842], [10.151, 2.132, 3.45], [3.184, 5.519, 6.94], [0.303, 5.465, 5.12]], "In": [[1.591, 9.921, 10.664], [1.617, 2.405, 5.495], [3.226, 7.335, 10.278], [10.624, 9.889, 3.076], [7.269, 9.353, 0.187], [9.203, 4.123, 1.129], [0.711, 2.069, 9.149], [3.602, 3.776, 0.547], [6.165, 10.879, 7.745], [5.028, 3.217, 4.238], [5.564, 8.036, 5.392], [0.652, 7.953, 7.679], [9.552, 10.749, 8.686], [4.612, 0.181, 5.0], [8.728, 8.02, 6.214], [8.278, 4.909, 4.41], [6.672, 5.655, 0.108], [7.573, 2.491, 9.671], [3.455, 5.751, 3.419], [0.508, 6.897, 2.007], [9.308, 5.037, 8.177], [2.433, 10.579, 7.683], [9.785, 0.832, 0.626], [2.339, 0.851, 2.518], [6.194, 4.934, 7.01], [6.021, 1.973, 1.43], [7.968, 2.252, 6.361], [3.826, 2.238, 8.553], [6.4, 7.673, 8.591], [4.829, 9.217, 2.33], [7.654, 11.012, 4.133], [4.61, 10.927, 10.616], [1.023, 5.192, 10.028], [9.886, 7.67, 10.615]], "O": [[5.671, 3.712, 0.137], [2.282, 8.784, 8.877], [9.172, 9.987, 10.668], [0.754, 0.801, 3.899], [5.024, 6.73, 7.043], [2.597, 5.666, 0.497], [4.239, 0.597, 7.187], [5.213, 6.672, 10.043], [5.63, 1.453, 9.462], [1.841, 1.68, 7.383], [9.57, 4.512, 6.041], [7.932, 2.039, 0.645], [10.634, 6.596, 8.993], [7.966, 0.868, 8.061], [3.307, 10.274, 3.458], [9.752, 1.655, 9.742], [7.596, 3.586, 7.894], [4.104, 7.672, 3.698], [0.282, 3.452, 4.334], [5.987, 9.739, 4.076], [0.957, 7.967, 0.14], [8.281, 4.525, 10.26], [0.566, 10.911, 9.035], [2.188, 6.914, 5.75], [1.441, 5.69, 3.382], [7.309, 6.885, 4.714], [6.754, 3.786, 5.333], [1.64, 4.407, 6.31], [6.51, 0.752, 5.832], [2.928, 0.425, 9.651], [9.705, 8.246, 1.738], [2.381, 6.143, 8.665], [1.056, 8.504, 3.331], [9.727, 8.936, 7.828], [0.759, 10.922, 1.285], [10.574, 7.015, 6.156], [8.623, 3.396, 3.077], [3.777, 1.635, 1.193], [4.36, 4.188, 2.489], [6.664, 8.212, 1.845], [3.624, 9.157, 0.486], [3.987, 9.347, 5.967], [6.037, 1.55, 3.427], [9.177, 0.297, 2.593], [7.752, 6.355, 7.541], [8.891, 9.121, 4.277], [10.663, 2.569, 1.491], [6.858, 8.953, 6.894], [5.967, 9.615, 9.476], [10.6, 5.64, 0.595], [5.992, 10.78, 1.135], [2.382, 3.219, 9.918], [9.144, 1.283, 5.043], [4.418, 4.028, 7.711], [3.368, 1.889, 4.467], [7.81, 7.487, 10.31], [1.277, 9.56, 6.263], [7.779, 5.715, 1.889], [9.821, 6.187, 3.642], [10.943, 3.937, 8.825], [4.247, 4.938, 5.169]]}}, "structure_relaxed_by_dft": {"cubic_cell_side_angstrom": 11.011, "positions_angstrom": {"Hf": [[8.238, 7.451, 2.892], [2.385, 8.699, 4.826], [10.133, 2.122, 3.459], [3.176, 5.52, 6.922], [0.299, 5.444, 5.116]], "In": [[1.594, 9.905, 10.643], [1.605, 2.393, 5.498], [3.222, 7.324, 10.279], [10.616, 9.882, 3.067], [7.266, 9.348, 0.192], [9.2, 4.111, 1.131], [0.711, 2.065, 9.15], [3.625, 3.769, 0.537], [6.157, 10.88, 7.736], [5.0, 3.23, 4.256], [5.549, 8.026, 5.387], [0.647, 7.949, 7.644], [9.541, 10.748, 8.666], [4.612, 0.2, 4.979], [8.698, 8.006, 6.214], [8.258, 4.891, 4.399], [6.681, 5.65, 0.103], [7.541, 2.505, 9.67], [3.469, 5.751, 3.316], [0.522, 6.877, 1.997], [9.303, 5.037, 8.172], [2.44, 10.56, 7.659], [9.776, 0.827, 0.626], [2.332, 0.862, 2.512], [6.189, 4.941, 7.006], [6.032, 1.985, 1.462], [7.976, 2.275, 6.357], [3.815, 2.24, 8.532], [6.385, 7.672, 8.59], [4.826, 9.211, 2.329], [7.651, 10.985, 4.148], [4.606, 10.939, 10.618], [1.024, 5.18, 10.023], [9.879, 7.677, 10.591]], "O": [[5.69, 3.698, 0.106], [2.29, 8.762, 8.844], [9.172, 9.969, 10.648], [0.743, 0.79, 3.892], [5.0, 6.733, 7.046], [2.627, 5.667, 0.566], [4.234, 0.616, 7.155], [5.205, 6.65, 10.035], [5.619, 1.449, 9.433], [1.827, 1.674, 7.384], [9.542, 4.449, 6.036], [7.927, 2.026, 0.648], [10.639, 6.595, 8.985], [7.96, 0.886, 8.055], [3.295, 10.269, 3.45], [9.743, 1.665, 9.738], [7.567, 3.596, 7.896], [4.077, 7.672, 3.701], [0.292, 3.456, 4.305], [5.981, 9.721, 4.071], [0.977, 7.944, 0.134], [8.292, 4.528, 10.247], [0.565, 10.886, 9.023], [2.127, 6.931, 5.804], [1.455, 5.704, 3.407], [7.296, 6.87, 4.706], [6.726, 3.79, 5.33], [1.637, 4.39, 6.304], [6.518, 0.767, 5.829], [2.922, 0.43, 9.634], [9.703, 8.228, 1.731], [2.419, 6.091, 8.695], [1.047, 8.483, 3.327], [9.711, 8.931, 7.811], [0.756, 10.899, 1.277], [10.512, 6.96, 6.172], [8.59, 3.364, 3.074], [3.779, 1.633, 1.187], [4.429, 4.177, 2.462], [6.656, 8.191, 1.841], [3.625, 9.15, 0.486], [3.969, 9.348, 5.959], [6.004, 1.546, 3.452], [9.152, 0.293, 2.595], [7.739, 6.356, 7.542], [8.883, 9.095, 4.272], [10.664, 2.556, 1.499], [6.841, 8.952, 6.889], [5.956, 9.614, 9.472], [10.606, 5.616, 0.597], [5.994, 10.775, 1.15], [2.379, 3.219, 9.925], [9.154, 1.264, 5.062], [4.409, 4.003, 7.652], [3.343, 1.904, 4.444], [7.799, 7.48, 10.3], [1.256, 9.58, 6.227], [7.773, 5.698, 1.894], [9.814, 6.158, 3.633], [10.942, 3.932, 8.787], [4.202, 4.976, 5.123]]}}, "run_times": ["r²SCAN response to a field in our DFT code, 4 runs (100 atoms): 32 to 35 s each on one H100."]}